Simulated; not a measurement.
{"formula": "KAc2Cl7", "space_group": "R-3m", "property": "spin–orbit splittings at the band edges", "method": {"name": "r²SCAN with spin–orbit coupling", "program": "dft", "known_error": "In our tests on 11 semiconductors with no atom heavier than tellurium, r²SCAN's split-off energies were typically 5% under the measured ones (in Carrier and Wei, arXiv:cond-mat/0403409), while its gaps are usually too narrow, and its spin splittings have had only one test against measurement (Sakano et al., arXiv:1205.3005)."}, "notes": ["The bands, and so the gap, were made self-consistent with spin–orbit coupling, with no atom moved.", "The crystal has an inversion, which with time reversal keeps every level twofold, so no band's spins are split.", "Coordinates of k are in the reciprocal axes of the conventional cell.", "The remaining notes are on the crystal's structure and ground state.", "The gap of a halide in r²SCAN+rVV10 is typically 25 to 35% too narrow, by our tests."], "structure": {"cell": {"a": 5.097, "c": 41.97}, "sites": [["K", "3a", 0, 0, 0], ["Ac", "6c", 0, 0, 0.431], ["Cl", "3b", 0, 0, 0.5], ["Cl", "6c", 0, 0, 0.0789], ["Cl", "6c", 0, 0, 0.2173], ["Cl", "6c", 0, 0, 0.3633]], "relaxed_in": "r²SCAN+rVV10", "starting_structure": "a calculated one from the Alexandria database"}, "values": {"r²SCAN_gap_without_the_coupling_eV": 5.58, "r²SCAN_gap_with_the_coupling_eV": 5.57, "valence_top_at": "near k = (0.29, 0.3, 0.02)", "conduction_bottom_at": "zone-boundary point k = (0, 0.5, 1)", "valence_spin_splitting_meV": 0, "valence_spin_splitting_coefficient_α_eV_Å": 0, "conduction_spin_splitting_meV": 0, "conduction_spin_splitting_coefficient_α_eV_Å": 0}, "ground_state": {"method": "r²SCAN+rVV10", "program": "dft", "energy_above_hull_meV_per_atom": 93, "magnetic_order": "none"}, "notes_on_the_results": {"notes": ["Without the coupling, neither edge is a threefold level that lies clear of the other bands, so no split-off energy is given.", "The remaining notes are on the crystal's structure and ground state.", "Another structure of this formula, one built by analogy with a form of KSm₂Cl₇, in space group P2_1/c, lies 32 meV per atom below the crystal."]}, "run_times": {"this_property": ["r²SCAN single point, 2 runs (10 atoms): 12 s (49 k-points) and 22 s (128 k-points) on 4 vCPUs (Intel Xeon).", "r²SCAN single point with band energies, 3 runs (10 atoms, 49 k-points): from 26 s (bands at 29 k-points) to 34 s (bands at 40 k-points) on 4 vCPUs (Intel Xeon), summing to 92 s.", "r²SCAN+SOC single point with band energies (10 atoms, 49 k-points, with a search for the band edges over many further k-points): 3.7 min on 16 vCPUs (Intel Xeon).", "Together these used 67 vCPU-minutes."]}}